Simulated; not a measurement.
{"formula": "ScCu5", "space_group": "P6/mmm", "property": "electric field gradients and quadrupole couplings", "method": {"name": "r²SCAN", "program": "dft", "known_error": "In our tests on 74 crystals, 83 quadrupole couplings of various elements lay typically 10% from the measured ones, and within 25% four times in five, though small ones can be far off."}, "notes": ["The gradients are for atoms at rest. Vzz is the tensor's principal value of largest size. A coupling is the size of eQVzz/h, for the isotope's tabulated quadrupole moment Q (Stone, IAEA, INDC(NDS)-0833, 2021). A site's number counts its element's sites in the structure's order."], "caution": "Some of these results are doubtful; see the notes after them.", "values": {"sites": {"Sc": {"Vzz_1e21_V_per_m2": 3.82, "asymmetry": 0.0, "isotope": "45Sc", "quadrupole_coupling_size_MHz": 20.3, "highest_NQR_line_MHz": 4.35}, "Cu1": {"Vzz_1e21_V_per_m2": -3.5, "asymmetry": 0.0, "Vzz_axis": "along c", "isotope": "63Cu", "quadrupole_coupling_size_MHz": 18.6, "highest_NQR_line_MHz": 9.32}, "Cu2": {"Vzz_1e21_V_per_m2": 4.83, "asymmetry": 0.58, "Vzz_axis": "at right angles to c", "isotope": "63Cu", "quadrupole_coupling_size_MHz": 25.7, "highest_NQR_line_MHz": 13.6}}}, "structure": {"cell": {"a": 4.842, "c": 4.039}, "sites": [["Sc", "1a", 0, 0, 0], ["Cu", "2c", "1/3", "2/3", 0], ["Cu", "3g", 0.5, 0, 0.5]], "relaxed_in": "r²SCAN", "starting_structure": "a calculated one from the Alexandria database"}, "ground_state": {"method": "r²SCAN", "program": "dft", "energy_above_hull_meV_per_atom": 33, "magnetic_order": "none"}, "notes_on_the_results": {"notes": ["By Löwdin's projections, Cu1's d orbitals hold 9.74 electrons, and dxy + dx²−y² − (dxz + dyz)/2 − dz² is 0.00, with z along the axis of Vzz; Cu2's d orbitals hold 9.77 electrons, and dxy + dx²−y² − (dxz + dyz)/2 − dz² is −0.01, with z along the axis of Vzz. These counts move charge from anions to cations, so they compare only between sites with like neighbours, and to about 0.03 electron. A positive imbalance makes Vzz more positive, but uneven p orbitals, which aren't counted, often outweigh it.", "At Sc, a coarser mesh of k-points may change the gradient by up to a quarter, or by 0.04 × 10²¹ V/m² where it is small.", "The remaining notes are on the crystal's structure and ground state.", "The crystal lies 33 meV per atom above another structure of this formula, one built by analogy with a form of LuCu₅, in space group F-43m."]}, "run_times": {"this_property": ["r²SCAN single point with electric field gradients, 2 runs (6 atoms): 27 s (2,704 k-points) and 56 s (5,780 k-points) on 4 vCPUs (Intel Xeon).", "r²SCAN single point (6 atoms, 1,200 k-points): 25 s on 4 vCPUs (Intel Xeon).", "Together these used 7.2 vCPU-minutes."]}}